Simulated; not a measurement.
{"formula": "Y2CF2", "space_group": "P-3m1", "property": "elastic stiffness", "method": {"name": "r²SCAN, from the stresses under strains of about 1% with the atoms relaxed, at 0 K", "program": "dft", "known_error": "In our tests of r²SCAN on semiconductors and insulators without moments, the bulk modulus was typically 6% from the measured one (167 crystals), and the shear modulus 4%, mostly too high (57)."}, "notes": ["The constants are the independent ones, in Voigt's notation, with x along a and y in the plane of a and b.", "The first three moduli are a polycrystal's, as Hill's means of Reuss's and Voigt's bounds, and they give the sound speeds and the Debye temperature. The hydrostatic bulk modulus is a single crystal's, in the limit of zero pressure. The minimum conductivity is Cahill's estimate of what vibrations alone would carry in the same solid fully disordered, at high temperature, and isn't the crystal's.", "An elastically stable crystal can still have unstable vibrations.", "The remaining notes are on the crystal's structure and ground state.", "The gap in r²SCAN is typically 20 to 30% too narrow, by our tests."], "structure": {"cell": {"a": 3.664, "c": 6.322}, "sites": [["Y", "2d", "1/3", "2/3", 0.2141], ["C", "1a", 0, 0, 0], ["F", "2d", "1/3", "2/3", 0.6127]], "relaxed_in": "r²SCAN", "starting_structure": "a calculated one from the Open Quantum Materials Database"}, "values": {"bulk_modulus_GPa": 124, "shear_modulus_GPa": 74.8, "young_modulus_GPa": 187, "poisson_ratio": 0.25, "elastically_stable": true, "elastic_constants_GPa": {"C11": 229, "C12": 77.3, "C13": 82.5, "C33": 181, "C44": 86.8, "C14": 10.3}, "density_g_per_cm3": 5.15, "hydrostatic_bulk_modulus_GPa": 124, "bulk_modulus_bounds_GPa": [124, 125], "shear_modulus_bounds_GPa": [73.4, 76.3], "universal_anisotropy_index": 0.21, "bulk_over_shear_modulus": 1.66, "young_moduli_along_x_y_z_GPa": [181, 181, 136], "linear_compressibilities_along_x_y_z_per_TPa": [2.35, 2.35, 3.38], "longitudinal_sound_speed_km_per_s": 6.6, "transverse_sound_speed_km_per_s": 3.81, "mean_sound_speed_km_per_s": 4.23, "debye_temperature_K": 515, "minimum_lattice_thermal_conductivity_W_per_m_K": 1.3}, "ground_state": {"method": "r²SCAN", "program": "dft", "energy_above_hull_meV_per_atom": 0, "magnetic_order": "none"}, "run_times": {"this_property": ["r²SCAN relaxation in a fixed cell for the elastic constants, 4 runs (5 atoms, 288 k-points): from 12 s to 15 s (both of those: 4 steps) on 4 vCPUs (AMD EPYC), summing to 52 s."]}}